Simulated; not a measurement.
{"formula": "CaLaFeO4", "space_group": "C222_1", "property": "lattice thermal conductivity", "of": {"temperature_K": 300}, "method": {"name": "harmonic phonons by finite displacements in r²SCAN+U", "program": "Our DFT code for the forces and phonopy 4.13 for the interpolation, with our own scripts for the force constants and sums", "known_error": "In our tests of r²SCAN, 11 of 136 crystals with a measured structure had an imaginary mode, and in 7 crystals whose lowest mode was at 20i to 73i cm⁻¹, VASP's lay within 9 cm⁻¹ of it."}, "notes": ["The remaining notes are on the crystal's structure and ground state.", "In our tests on oxides, the gap in r²SCAN with a U missed measured ones by 0.5 eV on average, and was about as often too wide as too narrow.", "r²SCAN+U can choose the wrong magnetic order, or give one to a crystal that really has none."], "caution": "Some of these results are doubtful; see the notes after them.", "structure": {"cell": {"a": 5.417, "b": 12.479, "c": 5.417}, "sites": [["Ca", "4b", 0, 0.1033, 0.25], ["La", "4b", 0, 0.3913, 0.25], ["Fe", "4b", 0, 0.7544, 0.25], ["O", "4b", 0, 0.5784, 0.25], ["O", "4b", 0, 0.9196, 0.25], ["O", "8c", 0.2149, 0.2438, 0.4641]], "relaxed_in": "r²SCAN+U (U = 2.5 eV on Fe)", "starting_structure": "a calculated one from the Materials Project"}, "values": {"conductivity_W_per_m_K": null}, "ground_state": {"method": "r²SCAN+U", "program": "our DFT code", "energy_above_hull_meV_per_atom": 66, "magnetic_order": "antiferromagnetic"}, "notes_on_the_results": {"notes": ["No conductivity was calculated, since the Boltzmann equation needs every phonon to be real.", "There are imaginary modes at 4 of the 6 wavevectors that were calculated. The lowest calculated mode is 103i cm⁻¹ at Γ. It has 75% of its kinetic energy on O and 19% on Ca. O moves furthest. So the crystal would distort at 0 K, unless zero-point motion prevents it. Heat can make such a structure stable, which harmonic phonons can't show."]}, "run_times": {"this_property": ["Our DFT code, r²SCAN+U single point, 104 runs (spin-polarised): from 22 s (14 atoms, 128 k-points) to 2.0 min (28 atoms, 64 k-points) on 16 vCPUs (Intel Xeon), summing to 94 min.", "Our DFT code, PBEsol+U single point (14 atoms, 75 k-points, spin-polarised): 29 s on 4 vCPUs (Intel Xeon).", "Our DFT code, PBEsol+U single point (14 atoms, 200 k-points, spin-polarised): 20 s on 16 vCPUs (Intel Xeon).", "Our DFT code, PBEsol+U relaxation (14 atoms, 75 k-points, spin-polarised, 7 steps): 18 s on 16 vCPUs (Intel Xeon).", "Our DFT code, PBEsol+U single point with band energies, 2 runs (14 atoms, 200 k-points, spin-polarised): 18 s (bands at 33 k-points) and 31 s (bands at 96 k-points) on 16 vCPUs (Intel Xeon).", "Our DFT code, PBEsol+U DFPT permittivity and Born charges with their ground state (14 atoms, 96 k-points, further k-points of its own for the field's response, spin-polarised): 55 s on 16 vCPUs (Intel Xeon).", "phonopy, phonon spectrum and thermal properties from given force constants (14 atoms): 12 s on 4 vCPUs (Intel Xeon).", "phonopy, phonon density of states from given force constants (14 atoms): 6 s on 4 vCPUs (Intel Xeon).", "Together these used 26 vCPU-hours."]}}